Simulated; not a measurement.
{"formula": "CsNbB2O6", "space_group": "Pmn2_1", "property": "relaxed structure and ground state", "method": {"name": "vdW-DF2", "program": "VASP 6.6.1", "in_general": "The crystal is relaxed with density functional theory in VASP, a plane-wave PAW code, using vdW-DF2, a nonlocal van der Waals functional, with spin. DFT starts from a learned potential's guess (PET-MAD or PET-OMat) where that lies near the starting structure, and from the starting structure too where the guess goes far. A few collinear magnetic orders are tried wherever a moment survives, and the relaxation keeps the starting symmetry unless such an order lowers it. All this is at 0 K, for perfectly ordered crystals, without zero-point energy, spin–orbit coupling or a Hubbard U. VASP gives the energies, forces and stresses, and our own optimiser moves the atoms and the cell, with the stress corrected for the finite cutoff."}, "values": {"volume_Å3_per_atom": 15.45, "density_g_per_cm3": 3.69, "formation_energy_eV_per_atom": -2.809, "band_gap_eV": 3.23, "least_direct_gap_eV": 3.4, "magnetic_order": "none"}, "structure": {"cell": {"a": 7.672, "b": 4.072, "c": 9.895}, "sites": [["Cs", "2a", 0, 0.036, 0], ["Nb", "2a", 0, 0.3764, 0.396], ["B", "4b", 0.1639, 0.5126, 0.6837], ["O", "2a", 0, 0.539, 0.7486], ["O", "2a", 0, 0.9284, 0.3961], ["O", "4b", 0.1783, 0.4322, 0.5503], ["O", "4b", 0.192, 0.424, 0.2607]], "relaxed_in": "vdW-DF2", "starting_structure": "a measured one from the Crystallography Open Database", "before_relaxation": {"space_group": "Pmn2_1", "cell": {"a": 7.527, "b": 3.988, "c": 9.717}, "sites": [["Cs", "2a", 0, 0.073, 0], ["Nb", "2a", 0, 0.3852, 0.3913], ["B", "4b", 0.1633, 0.509, 0.6784], ["O", "2a", 0, 0.535, 0.7453], ["O", "2a", 0, 0.94, 0.3904], ["O", "4b", 0.1782, 0.446, 0.5432], ["O", "4b", 0.1902, 0.437, 0.2677]]}}, "measured": ["Measured at an unlisted temperature: a = 7.527 Å, b = 3.988 Å and c = 9.717 Å (Akella and Keszler, Journal of Solid State Chemistry, 1995; COD 1510644). The relaxed volume is 6.0% larger. In the measured cell, the relaxed fractional coordinates put every atom within 0.15 Å of its measured place."], "notes_on_the_results": {"notes": ["Relaxed CsNbB₂O₆: space group Pmn2_1, 20 atoms in the primitive cell, 15.45 Å³ per atom, 3.69 g/cm³", "Neighbours: Cs has 8 O at 3.16 to 3.36 Å [5 more O at 3.83 to 3.94 Å]. Nb has 6 O at 1.82 to 2.25 Å [NbO₆ octahedron, uneven bonds, angles 83 to 96°]. B has 3 O (1 at 1.36, 1 at 1.37 and 1 at 1.42 Å). O1 has 2 B at 1.42 Å (125° apart) and 2 Cs at 3.21 and 3.22 Å. O2 has 2 Nb at 1.82 and 2.25 Å (180° apart). O3 has 1 B at 1.36 Å, 1 Nb at 2.06 Å (B–O–Nb 134°) and 2 Cs at 3.16 and 3.32 Å. O4 has 1 B at 1.37 Å, 1 Nb at 2.00 Å (B–O–Nb 171°) and 1 Cs at 3.36 Å. The shortest Cs–B distance is 3.65 Å.", "DFT ends in this structure both from the starting structure and from a learned potential's guess.", "Formation energy: −2.809 eV per atom, from bcc Cs (space group Im-3m), bcc Nb (space group Im-3m), α-rhombohedral B (space group R-3m) and O₂ molecules.", "Magnetism: no moments survive from a start with parallel spins.", "Band gap (vdW-DF2): 3.23 eV, indirect, from the zone-boundary point k = (0, 0.5, 0) to Γ. The least direct gap is 3.40 eV, at Γ. Here k is in the reciprocal axes of the conventional cell."]}, "run_times": {"this_calculation": ["VASP, vdW-DF2 single point, 3 runs (20 atoms): from 69 s to 2.0 min (both of those: 16 k-points, spin-polarised, light settings) on 32 vCPUs, summing to 4.9 min.", "The learned potential PET-OMat, finite-difference Hessian to precondition DFT's relaxation, 2 runs (20 atoms): 9 to 15 s each on 4 vCPUs (AMD EPYC).", "VASP, vdW-DF2 relaxation, 2 runs (20 atoms): 6.8 min (16 k-points, 6 steps) and 6.9 min (12 k-points, 7 steps) on 32 vCPUs.", "VASP, vdW-DF2 single point with band energies (20 atoms, 36 k-points, bands at 106 k-points): 2.5 min on 32 vCPUs (AMD EPYC).", "Together these used 11 vCPU-hours."]}}